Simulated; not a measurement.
{"material": "amorphous Al₅₂Hf₄₈ oxide", "family": "amorphous high-κ oxides", "design": {"base": "Hf", "second": "Al", "second_percent": 52, "third": null, "third_percent": 0, "fourth": null, "fourth_percent": 0, "nitrogen": 0}, "nominal_atomic_percent": {"Al": 18.98, "Hf": 17.52, "O": 63.5}, "method": "One cell of this glass, which learned potentials quenched from the melt and DFT then relaxed. One cell's values scatter about the glass's. Springs kept the hot anions from pairing. So fast a quench leaves more disorder than a real glass has, and the composition may really crystallise or unmix. VASP then calculated the cells in r²SCAN+rVV10 at one k-point, without spin. A cell counts as relaxed if no force is over 0.15 eV/Å. A learned potential proposes how the ions follow a strain or a field, and directions in which it slides are pinned. That can leave one cell's modulus a fifth too high. The moduli are Voigt's averages, an upper bound. Neighbours are counted within 1.32 times the cation's usual distance to its three nearest anions, and their means are over the cations. The mean bond length averages each kind of bond's median. The formation energy is from the elements' crystals and molecules, whose runs had their own cutoff and k-meshes, with no correction. The electrons' responses are plain r²SCAN's. The spectrum is of independent electrons on a finer mesh, with the empty bands raised by HSE06's shift. Tauc's line is fitted where α is 30,000 to 200,000 per cm, and no gap is given where it ends well below the cells' lowest transitions. The index is at 633 nm, from ε∞ in a finite field, with that spectrum's dispersion.", "check_against_measurements": {"summary": "Against measurements on dense films and bulk glasses of oxides and oxynitrides, this method's mean error, and its root-mean-square error in a change, were: density 1% low and 5% (45 cases); Young's modulus 18% low and 21% (29 cases); index 1% high and 3% (34 cases); dielectric constant κ 3% low and 37% (76 cases); Tauc gap 13% low and 23% (31 cases, and 1 with no value). Over amorphous materials of all sorts, they were 1% high and 2% for 50 bond lengths, and 1% high and 13% for 53 coordination numbers. No formation energy or thermal conductivity was compared.", "properties": {"density": {"bar": "met", "least_change_taken_as_resolved": "12%"}, "Young's modulus": {"bar": "missed, with an error in a change of 21% (23% among films), against a bar of 11% and 64% for predicting no change", "least_change_taken_as_resolved": "26%"}, "refractive index": {"bar": "missed, with an error in a change of 4.1% among films, against a bar of 3.5% and 19% for predicting no change", "least_change_taken_as_resolved": "7%"}, "dielectric constant κ": {"bar": "missed, with an error in a change of 37% (45% among films), against a bar of 15% and 90% for predicting no change", "least_change_taken_as_resolved": "57%"}, "Tauc gap": {"bar": "missed, with an error in a change of 23%, against a bar of 9% and 39% for predicting no change", "least_change_taken_as_resolved": "26%"}, "mean bond length": {"bar": "missed, with an error in a change of 2.7% among films, against a bar of 2% and 22% for predicting no change", "least_change_taken_as_resolved": "4%"}, "mean coordination number": {"bar": "missed, with an error in a change of 13% (15% among films), against a bar of 10% and 69% for predicting no change", "least_change_taken_as_resolved": "17%"}}}, "atoms_in_the_cell": {"Al": 18, "Hf": 17, "O": 61}, "density_g_per_cm3": 6.914, "youngs_modulus_gpa": 150.852, "mean_coordination": 5.543, "mean_bond_length_angstrom": 1.982, "formation_energy_ev_per_atom": -3.487, "bulk_modulus_gpa": 149.605, "shear_modulus_gpa": 56.629, "failures": [], "structure_from_the_learned_potential": {"cubic_cell_side_angstrom": 10.275, "positions_angstrom": {"Al": [[5.252, 9.373, 4.69], [1.011, 0.976, 4.267], [5.019, 2.333, 6.772], [0.849, 10.091, 9.576], [2.379, 3.559, 2.773], [4.816, 3.116, 9.855], [5.006, 8.568, 1.852], [1.136, 6.214, 2.29], [9.165, 1.79, 9.054], [3.796, 0.304, 0.036], [0.532, 3.952, 4.659], [6.482, 1.144, 3.045], [3.513, 0.624, 3.067], [4.088, 10.12, 7.408], [8.971, 6.269, 0.136], [8.367, 9.374, 4.415], [1.203, 1.671, 1.158], [7.164, 10.006, 7.616]], "Hf": [[1.58, 4.386, 9.737], [1.459, 2.401, 7.262], [2.858, 7.84, 4.882], [2.507, 7.664, 9.651], [6.316, 7.355, 9.418], [4.322, 5.623, 1.167], [0.037, 9.343, 6.711], [5.488, 4.296, 4.422], [0.433, 8.98, 2.488], [7.648, 9.866, 0.756], [0.273, 6.203, 7.26], [7.463, 6.924, 6.066], [7.415, 4.199, 7.939], [4.002, 5.219, 7.34], [7.882, 6.888, 2.707], [8.434, 2.109, 5.518], [7.468, 3.456, 1.343]], "O": [[5.814, 4.195, 0.625], [8.443, 10.175, 6.401], [2.385, 10.112, 4.181], [1.714, 7.594, 3.201], [0.394, 0.664, 8.032], [0.243, 1.515, 5.778], [8.356, 5.233, 1.589], [2.736, 3.732, 8.126], [1.105, 3.441, 1.265], [4.577, 6.281, 9.206], [5.698, 0.643, 7.165], [3.636, 6.221, 5.674], [1.266, 8.875, 0.643], [5.398, 3.464, 8.204], [3.946, 4.632, 2.945], [8.663, 5.324, 6.76], [9.178, 3.47, 4.339], [1.281, 4.947, 3.422], [4.186, 3.669, 5.861], [8.652, 9.013, 2.534], [6.753, 5.838, 4.218], [7.576, 5.749, 9.282], [8.144, 7.859, 0.212], [7.788, 0.793, 4.167], [3.806, 7.58, 0.95], [4.443, 8.246, 3.599], [3.84, 9.944, 1.652], [1.01, 8.62, 8.497], [6.645, 8.276, 7.692], [6.301, 3.002, 3.122], [9.927, 6.963, 1.77], [6.064, 5.619, 6.907], [2.219, 6.159, 8.255], [4.986, 0.787, 4.08], [7.519, 1.454, 1.571], [3.641, 9.331, 8.939], [2.16, 0.969, 10.078], [0.572, 0.76, 2.549], [7.927, 0.32, 9.082], [8.748, 7.38, 4.462], [9.934, 0.861, 0.213], [4.995, 1.458, 10.008], [1.719, 2.677, 4.234], [5.896, 9.075, 0.087], [4.097, 9.045, 6.044], [9.148, 7.739, 7.124], [8.525, 2.512, 7.482], [6.793, 8.698, 5.054], [1.214, 7.668, 6.08], [10.25, 5.764, 9.304], [10.196, 9.603, 4.57], [6.316, 9.694, 2.42], [8.1, 3.149, 9.764], [6.569, 3.004, 5.861], [0.849, 4.378, 6.344], [0.408, 2.972, 8.9], [2.942, 1.995, 2.161], [3.46, 4.021, 0.208], [2.065, 5.978, 0.806], [3.295, 1.389, 7.066], [6.03, 6.871, 1.692]]}}, "structure_relaxed_by_dft": {"cubic_cell_side_angstrom": 10.259, "positions_angstrom": {"Al": [[5.249, 9.353, 4.671], [1.01, 0.978, 4.262], [5.008, 2.322, 6.766], [0.852, 10.063, 9.557], [2.382, 3.561, 2.772], [4.807, 3.112, 9.848], [5.003, 8.559, 1.835], [1.13, 6.207, 2.281], [9.135, 1.801, 9.056], [3.803, 0.289, 0.025], [0.528, 3.949, 4.656], [6.475, 1.15, 3.04], [3.506, 0.629, 3.061], [4.086, 10.093, 7.389], [8.949, 6.272, 0.138], [8.362, 9.365, 4.42], [1.216, 1.663, 1.159], [7.156, 9.984, 7.598]], "Hf": [[1.571, 4.363, 9.725], [1.454, 2.392, 7.25], [2.87, 7.801, 4.866], [2.489, 7.635, 9.64], [6.293, 7.348, 9.424], [4.318, 5.613, 1.16], [0.043, 9.317, 6.697], [5.466, 4.313, 4.445], [0.438, 8.968, 2.496], [7.646, 9.865, 0.753], [0.273, 6.205, 7.262], [7.447, 6.909, 6.06], [7.405, 4.189, 7.936], [3.988, 5.195, 7.338], [7.869, 6.898, 2.713], [8.415, 2.114, 5.506], [7.46, 3.462, 1.373]], "O": [[5.809, 4.187, 0.632], [8.433, 10.158, 6.379], [2.382, 10.094, 4.174], [1.719, 7.576, 3.197], [0.432, 0.642, 7.999], [0.226, 1.545, 5.757], [8.331, 5.247, 1.591], [2.733, 3.704, 8.129], [1.086, 3.432, 1.265], [4.567, 6.245, 9.195], [5.692, 0.639, 7.144], [3.656, 6.18, 5.637], [1.282, 8.869, 0.649], [5.38, 3.466, 8.194], [3.937, 4.635, 2.95], [8.647, 5.316, 6.762], [9.153, 3.48, 4.316], [1.269, 4.937, 3.407], [4.167, 3.646, 5.86], [8.645, 9.009, 2.532], [6.736, 5.853, 4.209], [7.558, 5.75, 9.275], [8.133, 7.867, 0.202], [7.784, 0.796, 4.156], [3.803, 7.573, 0.938], [4.445, 8.225, 3.579], [3.84, 9.938, 1.649], [0.973, 8.566, 8.5], [6.631, 8.261, 7.683], [6.28, 3.009, 3.13], [9.913, 6.967, 1.763], [6.048, 5.596, 6.877], [2.214, 6.134, 8.232], [4.979, 0.782, 4.074], [7.517, 1.46, 1.574], [3.617, 9.307, 8.915], [2.163, 0.96, 10.062], [0.571, 0.764, 2.544], [7.912, 0.328, 9.06], [8.759, 7.379, 4.466], [9.915, 0.844, 0.205], [4.996, 1.45, 9.976], [1.719, 2.678, 4.231], [5.878, 9.083, 0.082], [4.096, 9.017, 6.027], [9.13, 7.729, 7.118], [8.513, 2.504, 7.476], [6.787, 8.677, 5.036], [1.235, 7.671, 6.078], [10.236, 5.755, 9.303], [10.191, 9.598, 4.564], [6.315, 9.679, 2.417], [8.079, 3.153, 9.764], [6.557, 3.01, 5.859], [0.853, 4.386, 6.338], [0.395, 2.955, 8.887], [2.938, 1.999, 2.155], [3.447, 4.002, 0.225], [2.061, 5.965, 0.804], [3.288, 1.373, 7.047], [6.028, 6.871, 1.656]]}}, "run_times": ["melt and quench on the learned potential PET-MAD-S 1.6, 6 runs (96 to 104 atoms): 3,528 to 4,464 s each on 4 vCPUs (Intel Xeon).", "r²SCAN+rVV10 relaxation in VASP, 6 runs (96 to 104 atoms): 186 to 567 s each on 16 vCPUs (AMD EPYC, Intel Xeon).", "r²SCAN response to a field in VASP, 4 runs (96 to 104 atoms): 713 to 1,488 s each on 16 vCPUs (AMD EPYC, Intel Xeon).", "r²SCAN+rVV10 force constants in VASP, 4 runs (96 to 104 atoms): 436 to 509 s each on 16 vCPUs (Intel Xeon).", "r²SCAN+rVV10 elastic constants in VASP, 6 runs (96 to 104 atoms): 634 to 1,159 s each on 16 vCPUs (AMD EPYC, Intel Xeon).", "HSE06 levels in VASP, 4 runs (96 to 104 atoms): 112 to 188 s each on 16 vCPUs (AMD EPYC, Intel Xeon).", "r²SCAN optical spectrum in VASP, 4 runs (96 to 104 atoms): 431 to 825 s each on 16 vCPUs (AMD EPYC, Intel Xeon)."]}